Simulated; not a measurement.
{"formula": "NiIrO4", "space_group": "Cmmm", "property": "Bader charges", "method": {"name": "r²SCAN+U (U = 2.4 eV on Ni), with Bader's analysis of the density", "program": "our DFT code", "known_error": "In our tests on over 100 crystals, our DFT code's and VASP's mean charges of an element differed by 0.01 e in the median, and by about 0.3 e at most, in perchlorates, where our DFT code's match a calculation with all the electrons."}, "notes": ["A Bader charge is not an oxidation state: in a salt it's usually smaller, and in an alloy it also counts how the atoms share the space.", "Our own script averages the atoms' charges, and gives any maximum of the density on a bond between two like atoms of a non-metal or metalloid to those atoms.", "Electrons between the atoms, as in an electride, count as an atom's unless the density has a maximum there.", "The values leave out spin–orbit coupling.", "The remaining notes are on the crystal's structure and ground state.", "r²SCAN+U can choose the wrong magnetic order, or give one to a crystal that really has none."], "caution": "The crystal's structure or ground state is in some doubt; see the notes after the results.", "structure": {"cell": {"a": 6.234, "b": 6.464, "c": 3.083}, "sites": [["Ni", "2a", 0, 0, 0], ["Ir", "2c", 0.5, 0, 0.5], ["O", "4h", 0.205, 0, 0.5], ["O", "4i", 0, 0.3095, 0]], "relaxed_in": "r²SCAN+U (U = 2.4 eV on Ni)", "starting_structure": "a calculated one from the Open Quantum Materials Database"}, "values": {"mean_charges_e": {"Ni": 1.44, "Ir": 2.22, "O": -0.92}, "mean_basin_volumes_Å3": {"Ni": 8.2, "Ir": 10.9, "O": 10.8}}, "ground_state": {"method": "r²SCAN+U", "program": "our DFT code", "energy_above_hull_meV_per_atom": 0, "magnetic_order": "antiferromagnetic"}, "notes_on_the_results": {"notes": ["The remaining notes are on the crystal's structure and ground state.", "The crystal's relaxation began in space group P2/m with 6 atoms in the primitive cell, and ended within 0.03 Å of the higher symmetry of space group Cmmm.", "The crystal comes out as a metal with its U, which suits insulators: a U favours moments, and an order of charges or orbitals that would open a gap can be missed.", "Spin–orbit coupling takes the ground state's density of states at the Fermi level from 0.26 to 0.13 per eV per atom."]}, "run_times": {"this_property": ["Our DFT code, r²SCAN+U single point with Bader charges (12 atoms, 720 k-points, spin-polarised): 28 s on 16 vCPUs (AMD EPYC)."]}}